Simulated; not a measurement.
{"formula": "Fe3Si", "space_group": "Pm-3m", "property": "electric field gradients and quadrupole couplings", "method": {"name": "r²SCAN", "program": "dft", "known_error": "In our tests on 74 crystals, none a known magnet or with a U, 83 quadrupole couplings lay typically 10% from the measured ones, but small ones can be far off, and in four salts with nearly degenerate d orbitals Fe's Mössbauer splittings were mostly 1.6 to 3 times too large."}, "notes": ["The gradients are for atoms at rest. Vzz is the tensor's principal value of largest size.", "The gradients are those of the magnetic state, whose order, uneven filling of the orbitals or slight distortion can give a site a gradient or an asymmetry that the structure's symmetry forbids. Where it makes a site's atoms differ, the largest is given.", "The remaining notes are on the crystal's structure and ground state.", "r²SCAN puts the magnetic metals Cr, Fe and Co too low in energy beside many of their compounds, so one that has been made can seem unstable, most of all where that element is among its competing phases.", "r²SCAN can give a metal moments that are too large, or that the real one lacks, and can choose the wrong order."], "values": {"sites": {"Fe": {"Vzz_1e21_V_per_m2": -5.71, "asymmetry": 0.0, "Vzz_axis": "along ⟨100⟩"}, "Si": {"Vzz_1e21_V_per_m2": 0.0}}}, "structure": {"cell": {"a": 3.597}, "sites": [["Fe", "3c", 0, 0.5, 0.5], ["Si", "1a", 0, 0, 0]], "relaxed_in": "r²SCAN", "starting_structure": "a calculated one from the Open Quantum Materials Database"}, "ground_state": {"method": "r²SCAN", "program": "dft", "energy_above_hull_meV_per_atom": 14, "magnetic_order": "ferromagnetic"}, "notes_on_the_results": {"notes": ["Among the atoms of Fe, Vzz lies along 3 different directions.", "By Löwdin's projections, Fe's d orbitals hold 6.78 electrons, and dxy + dx²−y² − (dxz + dyz)/2 − dz² is −0.09, with z along the axis of Vzz. These counts move charge from anions to cations, so they compare only between sites with like neighbours, and to about 0.03 electron. A positive imbalance makes Vzz more positive, but uneven p orbitals, which aren't counted, often outweigh it.", "The remaining notes are on the crystal's structure and ground state.", "The crystal lies 14 meV per atom above another structure of this formula, one from our own calculations in space group Pm-3n."]}, "run_times": {"this_property": ["r²SCAN single point with electric field gradients (4 atoms, 21,296 k-points, spin-polarised): 24 s on 16 vCPUs (AMD EPYC).", "r²SCAN single point with electric field gradients (4 atoms, 8,788 k-points, spin-polarised): 37 s on 4 vCPUs (AMD EPYC).", "r²SCAN single point (4 atoms, 4,394 k-points, spin-polarised): 33 s on 4 vCPUs (AMD EPYC).", "Together these used 11 vCPU-minutes."]}}